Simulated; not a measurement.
{"formula": "Al2GeSe", "space_group": "I-42d", "property": "dielectric response", "method": {"name": "r²SCAN perturbation theory, at 0 K", "program": "dft", "known_error": "In our tests against measurements, in r²SCAN, electronic permittivities of main-group and closed-shell compounds were typically 4% too high (65 crystals), and static ones under 20 were 4% off (85, mostly measured at room temperature)."}, "notes": ["The indices and the reflectance, at normal incidence, hold well below the gap and above the vibrations, and the polarisability is by Clausius and Mossotti's relation. A single permittivity is a mean over directions, and the single index and the reflectance follow from the mean electronic permittivity. The principal indices are listed lowest first, and the birefringence is their spread.", "Tensors have x along a and y in the plane of a and b, and a Born tensor is that of the atom at its site's listed position, with a row for each direction of the field.", "The listed frequencies are harmonic, at Γ and transverse, with each degenerate set given once. Stability away from Γ wasn't calculated.", "The static permittivity is for a cell that keeps its shape, so it leaves out any part from a piezoelectric strain.", "The remaining notes are on the crystal's structure and ground state.", "The gap in r²SCAN is typically 20 to 30% too narrow, by our tests."], "structure": {"cell": {"a": 5.723, "c": 11.576}, "sites": [["Al", "8d", 0.2316, 0.25, 0.125], ["Ge", "4a", 0, 0, 0], ["Se", "4b", 0, 0, 0.5]], "relaxed_in": "r²SCAN", "starting_structure": "a calculated one from the Alexandria database"}, "values": {"static_permittivity": 12.2, "electronic_permittivity": 9.23, "ionic_permittivity": 2.95, "refractive_index": 3.04, "principal_refractive_indices": [3.02, 3.02, 3.077], "birefringence": 0.057, "reflectance_below_the_gap": 0.255, "electronic_polarisability_Å3_per_formula_unit": 16.6, "static_permittivity_tensor": [[12.1, 0, 0], [0, 12.1, 0], [0, 0, 12.4]], "electronic_permittivity_tensor": [[9.12, 0, 0], [0, 9.12, 0], [0, 0, 9.47]], "born_charges_e": [{"site": "Al", "mean": 2.17, "tensor": [[2.21, 0, 0], [0, 2.14, -0.08], [0, 0.08, 2.16]]}, {"site": "Ge", "mean": -1.67, "tensor": [[-1.65, 0.02, 0], [-0.02, -1.65, 0], [0, 0, -1.69]]}, {"site": "Se", "mean": -2.67, "tensor": [[-2.69, -0.08, 0], [0.08, -2.69, 0], [0, 0, -2.62]]}], "infrared_active_frequencies_cm-1": [94, 119, 128, 171, 236, 242, 313, 380, 395], "permittivity_that_each_adds": [0.0, 0.02, 0.06, 0.26, 0.6, 0.65, 0.74, 0.37, 0.27], "other_optical_frequencies_cm-1": [129, 180, 306, 310, 311, 386], "highest_polar_longitudinal_frequency_cm-1": 414}, "ground_state": {"method": "r²SCAN", "program": "dft", "energy_above_hull_meV_per_atom": 13, "magnetic_order": "none"}, "notes_on_the_results": {"notes": ["Of the 2.95 that the ions add to the mean permittivity, 0.74 comes from the vibration at 313 cm⁻¹ (kinetic energy 69% Al and 27% Ge), 0.65 from that at 242 cm⁻¹ (78% Al and 22% Se) and 0.60 from that at 236 cm⁻¹ (63% Al and 35% Se). The lowest vibration that adds 0.1 or more is at 171 cm⁻¹ (60% Se and 36% Ge), and adds 0.26. The polar vibrations' mean frequency, weighted by what each adds and taken over inverse squares, is 261 cm⁻¹. That leaves out those under 171 cm⁻¹, which together add only 0.08.", "The lowest optical vibration's kinetic energy is 38% Ge, 32% Se and 29% Al, and the highest one's 76% Al and 24% Ge."]}, "run_times": {"this_property": ["r²SCAN DFPT Γ-point phonons, permittivity and Born charges with their ground state (8 atoms, 75 k-points, 672-point k-mesh for the field's response in a reduced basis): 2.0 min on 16 vCPUs (AMD EPYC)."]}}